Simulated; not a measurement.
{"formula": "NaCaInBr6", "space_group": "P-31c", "property": "electric field gradients and quadrupole couplings", "method": {"name": "r²SCAN+rVV10", "program": "dft", "known_error": "In our tests on 74 crystals, 83 quadrupole couplings of various elements lay typically 10% from the measured ones, and within 25% four times in five, though small ones can be far off."}, "notes": ["The gradients are for atoms at rest. Vzz is the tensor's principal value of largest size. A coupling is the size of eQVzz/h, for the isotope's tabulated quadrupole moment Q (Stone, IAEA, INDC(NDS)-0833, 2021).", "Spin–orbit coupling is left out, which can move the gradients at and beside In. In our tests it moved some heavy elements' by next to nothing, and Bi's in Bi₂Se₃ by over half.", "The remaining notes are on the crystal's structure and ground state.", "The gap of a halide in r²SCAN+rVV10 is typically 25 to 35% too narrow, by our tests."], "structure": {"cell": {"a": 7.073, "c": 12.761}, "sites": [["Na", "2b", 0, 0, 0], ["Ca", "2c", "1/3", "2/3", 0.25], ["In", "2d", "2/3", "1/3", 0.25], ["Br", "12i", 0.0202, 0.3607, 0.6272]], "relaxed_in": "r²SCAN+rVV10", "starting_structure": "a calculated one from the Alexandria database"}, "values": {"sites": {"Na": {"Vzz_1e21_V_per_m2": -0.036, "asymmetry": 0.0, "isotope": "23Na", "quadrupole_coupling_size_MHz": 0.09, "highest_NQR_line_MHz": 0.045}, "Ca": {"Vzz_1e21_V_per_m2": 0.59, "asymmetry": 0.0, "isotope": "43Ca", "quadrupole_coupling_size_MHz": 0.585, "highest_NQR_line_MHz": 0.125}, "In": {"Vzz_1e21_V_per_m2": -0.21, "asymmetry": 0.0, "isotope": "115In", "quadrupole_coupling_size_MHz": 3.95, "highest_NQR_line_MHz": 0.659}, "Br": {"Vzz_1e21_V_per_m2": 23.7, "asymmetry": 0.61, "Vzz_axis": "towards a neighbouring In", "isotope": "79Br", "quadrupole_coupling_size_MHz": 177, "highest_NQR_line_MHz": 93.8}}}, "ground_state": {"method": "r²SCAN+rVV10", "program": "dft", "energy_above_hull_meV_per_atom": 14, "magnetic_order": "none"}, "notes_on_the_results": {"notes": ["By Löwdin's projections, Br's p orbital along the axis of Vzz holds 1.67 electrons, and the two across it 1.89 each on average. These counts move charge from anions to cations, so they compare only between sites with like neighbours, and to about 0.03 electron. In our tests such counts followed large changes of a gradient, but not always those of about 10%."]}, "run_times": {"this_property": ["r²SCAN+rVV10 single point with electric field gradients (18 atoms, 75 k-points): 26 s on 4 vCPUs (Intel Xeon).", "r²SCAN+rVV10 single point (18 atoms, 75 k-points): 31 s on 4 vCPUs (Intel Xeon).", "Together these used 3.8 vCPU-minutes."]}}